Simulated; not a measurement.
{"formula": "KLiSO4", "space_group": "P31c", "property": "Raman spectrum", "method": {"name": "harmonic modes at Γ, from force constants, Born charges and Raman tensors by perturbation theory in r²SCAN, with Placzek's formula for a powder's areas at 532 nm and 300 K, off resonance", "program": "The DFT code, with our own scripts for the modes, their symmetries and their areas", "known_error": "In our tests on 40 insulators, half of 110 measured Raman lines were met within 1.4%, and nine in ten within 7%; the line of largest area was the one that is measured strongest in 8 of 10 crystals (whose spectra we took from memory), and no efficiency was set against a measured one."}, "notes": ["Strongest means of largest area. Widths aren't calculated, and a narrow line may stand taller.", "Only a few kinds of bond are examined in naming a mode's motion, so it may also stretch others.", "Polar modes are given at their transverse frequencies, with only the Raman area that is scattered within about 15 cm⁻¹ of those. Their longitudinal and oblique waves scatter at other frequencies, and are left out of the lines, the total and the shares.", "Stability away from Γ wasn't calculated.", "The remaining notes are on the crystal's structure and ground state.", "The gap in r²SCAN is typically 20 to 30% too narrow, by our tests."], "structure": {"cell": {"a": 5.11, "c": 8.706}, "sites": [["K", "2a", 0, 0, 0], ["Li", "2b", "1/3", "2/3", 0.1872], ["S", "2b", "1/3", "2/3", 0.7983], ["O", "2b", "1/3", "2/3", 0.9684], ["O", "6c", 0.0574, 0.3946, 0.7432]], "relaxed_in": "r²SCAN", "starting_structure": "a calculated one from the Materials Project"}, "values": {"lines_allowed_by_symmetry": 19, "strongest_line_cm-1": 1008, "strongest_line_percent_of_area": 58, "strongest_line_efficiency_1e-9_per_cm_per_sr": 55, "total_efficiency_1e-9_per_cm_per_sr": 95, "lines": [{"frequency_cm-1": 40, "symmetry": "E", "area_percent_of_strongest": null, "kinetic_energy_and_motion": "O 97%; turns SO₄ groups"}, {"frequency_cm-1": 68, "symmetry": "E", "area_percent_of_strongest": 3, "kinetic_energy_and_motion": "O 76%, S 20%; shifts SO₄ groups"}, {"frequency_cm-1": 107, "symmetry": "E", "area_percent_of_strongest": "<1", "kinetic_energy_and_motion": "K 90%"}, {"frequency_cm-1": 129, "symmetry": "E", "area_percent_of_strongest": "<1", "kinetic_energy_and_motion": "K 67%, O 23%"}, {"frequency_cm-1": 132, "symmetry": "A1", "area_percent_of_strongest": "<1", "kinetic_energy_and_motion": "K 72%, O 18%"}, {"frequency_cm-1": 134, "symmetry": "E", "area_percent_of_strongest": 6, "kinetic_energy_and_motion": "O 78%; turns SO₄ groups"}, {"frequency_cm-1": 217, "symmetry": "A1", "area_percent_of_strongest": 5, "kinetic_energy_and_motion": "O 98%; turns SO₄ groups"}, {"frequency_cm-1": 403, "symmetry": "A1", "area_percent_of_strongest": "<1", "kinetic_energy_and_motion": "Li 87%"}, {"frequency_cm-1": 409, "symmetry": "E", "area_percent_of_strongest": 1, "kinetic_energy_and_motion": "Li 53%, O 47%"}, {"frequency_cm-1": 415, "symmetry": "E", "area_percent_of_strongest": 8, "kinetic_energy_and_motion": "Li 56%, O 43%"}, {"frequency_cm-1": 471, "symmetry": "E", "area_percent_of_strongest": 2, "kinetic_energy_and_motion": "O 62%, Li 36%; bends SO₄ groups"}, {"frequency_cm-1": 474, "symmetry": "E", "area_percent_of_strongest": 9, "kinetic_energy_and_motion": "O 66%, Li 32%; bends SO₄ groups"}, {"frequency_cm-1": 617, "symmetry": "A1", "area_percent_of_strongest": 8, "kinetic_energy_and_motion": "O 69%, S 26%; bends SO₄ groups"}, {"frequency_cm-1": 626, "symmetry": "E", "area_percent_of_strongest": 10, "kinetic_energy_and_motion": "O 72%, S 23%; bends SO₄ groups"}, {"frequency_cm-1": 629, "symmetry": "E", "area_percent_of_strongest": 4, "kinetic_energy_and_motion": "O 71%, S 23%; bends SO₄ groups"}, {"frequency_cm-1": 1008, "symmetry": "A1", "area_percent_of_strongest": 100, "kinetic_energy_and_motion": "O 99%; stretches S–O symmetrically"}, {"frequency_cm-1": 1115, "symmetry": "E", "area_percent_of_strongest": 9, "kinetic_energy_and_motion": "O 56%, S 44%; stretches S–O antisymmetrically"}, {"frequency_cm-1": 1116, "symmetry": "A1", "area_percent_of_strongest": 4, "kinetic_energy_and_motion": "O 57%, S 43%; stretches S–O antisymmetrically"}, {"frequency_cm-1": 1116, "symmetry": "E", "area_percent_of_strongest": 1, "kinetic_energy_and_motion": "O 56%, S 44%; stretches S–O antisymmetrically"}], "optical_modes_by_where_symmetry_allows_them": {"Raman and infrared": "6A1 + 13E", "neither Raman nor infrared": "7A2"}, "mean_electronic_permittivity": 2.19}, "ground_state": {"method": "r²SCAN", "program": "dft", "energy_above_hull_meV_per_atom": 0, "magnetic_order": "none"}, "notes_on_the_results": {"notes": ["Its lines under 50 cm⁻¹ aren't counted among the strongest, in the shares or in the efficiencies. They lie close to the laser's own line, and their areas go nearly as the inverse square of an unsure frequency. As calculated, and in percent of the strongest line above 50 cm⁻¹, the area is 2 at 40 cm⁻¹.", "In the vibration at 1008 cm⁻¹, with the largest move of an atom taken as 0.1 Å, the first-order changes of length include +0.08 to +0.10 Å for S–O (1.48 Å long), −0.10 to −0.07 Å for Li–O (1.90 to 1.92 Å long) and −0.06 to −0.01 Å for K–O (2.84 to 2.96 Å long, and changing most at 2.84).", "For the three strongest lines above 50 cm⁻¹, the sites with at least 15% of the kinetic energy are: O2 (79%) and O1 (20%) in the A1 line at 1008 cm⁻¹; O2 (57%) and S (23%) in the E line at 626 cm⁻¹; O2 (56%) and S (44%) in the E line at 1115 cm⁻¹. An element's sites are numbered in the structure's order.", "The remaining notes are on the crystal's structure and ground state.", "The crystal's relaxation began in space group Cc with 14 atoms in the primitive cell, and ended within 0.03 Å of the higher symmetry of space group P31c."]}, "run_times": {"this_property": ["r²SCAN DFPT Γ-point phonons, permittivity and Born charges with their ground state (14 atoms, 48 k-points, further k-points of its own for the field's response): 21 s on 16 vCPUs (AMD EPYC).", "r²SCAN DFPT Raman tensors and χ⁽²⁾ with their ground state (14 atoms, 18 k-points, 48-point k-mesh for the density and further k-points of its own for the field's response): 46 s on 16 vCPUs (Intel Xeon).", "Together these used 18 vCPU-minutes."]}}